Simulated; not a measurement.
{"formula": "Zr3RhAl3", "space_group": "Cmcm", "property": "relaxed structure and formation energy", "method": {"name": "r²SCAN", "program": "dft", "known_error": "On alloys and other crystals with few anions or none in our tests, it missed measured formation enthalpies by 0.05 eV per atom and volumes by 1.5% on average. Its competing phases and elements may have used any of our builds. Put on one zero, their energies agreed within 0.13 meV per atom in nine of ten, but about one magnetic run in fifty ended in another state."}, "notes": ["A learned potential took the relaxation's first steps, and DFT finished it. No distortion of lower symmetry was looked for, except any that an order of spins or orbitals brings, so the crystal may be unstable against one.", "The hull is built from a list of measured and predicted phases of these elements, in the same method. Most of those were relaxed by a learned potential and then loosely by DFT, which in a few left the potential's cell as it was.", "In our tests the cohesive energies of 22 transition metals missed by 0.4 eV per atom on average, and a compound carries its elements' errors in proportion.", "The states at the Fermi level are averaged over about 0.1 eV.", "A label such as Zr1 counts that element's sites, in the structure's order.", "The formation energy is relative to ω-Zr (lower in r²SCAN than its usual form), fcc Rh and fcc Al.", "Our list of phases has no other structure of this formula, so none was compared."], "structure": {"cell": {"a": 3.405, "b": 10.762, "c": 14.184}, "sites": [["Zr", "4c", 0, 0.006, 0.25], ["Zr", "8f", 0, 0.3101, 0.5923], ["Rh", "4a", 0, 0, 0], ["Al", "4c", 0, 0.2714, 0.25], ["Al", "8f", 0, 0.4099, 0.1024]], "relaxed_in": "r²SCAN", "before_relaxation": {"source": "a calculated one from the Alexandria database", "space_group": "Cmcm", "cell": {"a": 3.415, "b": 10.795, "c": 14.232}, "sites": [["Zr", "4c", 0, 0.006, 0.25], ["Zr", "8f", 0, 0.31, 0.5925], ["Rh", "4a", 0, 0, 0], ["Al", "4c", 0, 0.2702, 0.25], ["Al", "8f", 0, 0.4092, 0.1033]]}}, "values": {"formation_energy_eV_per_atom": -0.644, "energy_above_hull_meV_per_atom": 69, "cohesive_energy_eV_per_atom": 5.4, "band_gap_eV": 0.0, "states_at_fermi_level_per_eV_per_atom": 0.69, "unenhanced_sommerfeld_coefficient_mJ_per_K2_per_mol_of_atoms": 1.62, "density_g_per_cm3": 5.85, "volume_Å3_per_atom": 18.56, "magnetic_order": "none", "dimensions_of_bonding": 3, "is_polar": false, "nearest_neighbours_Å": {"Rh–Al": 2.44, "Al–Al": 2.57, "Zr–Al": 2.86}, "neighbours": {"Zr1": "7 Al (1 at 2.86, 4 at 2.89 and 2 at 3.04 Å) and 6 Zr (2 at 3.40 and 4 at 3.44 Å)", "Zr2": "6 Al at 2.92 to 3.02 Å, 2 Rh at 2.96 Å and 6 Zr (2 at 3.38, 2 at 3.40 and 2 at 3.44 Å)", "Rh": "4 Al at 2.44 Å and 4 Zr at 2.96 Å", "Al1": "2 Al at 2.57 Å (109° apart) and 7 Zr (1 at 2.86, 4 at 2.94 and 2 at 3.04 Å)", "Al2": "2 Rh at 2.44 Å, 1 Al at 2.57 Å and 6 Zr at 2.89 to 3.02 Å"}, "shortest_distances_of_other_pairs_Å": {"Rh–Rh": 3.4}, "lowest_mixture_of_other_formulas": [{"formula": "Zr4Al3", "space_group": "P6/mmm", "share_of_atoms": 0.4, "formation_energy_eV_per_atom": -0.512, "structure_is_from": "the Materials Project"}, {"formula": "Zr2RhAl3", "space_group": "P6_3/mmc", "share_of_atoms": 0.343, "formation_energy_eV_per_atom": -0.794, "structure_is_from": "Alexandria"}, {"formula": "ZrRhAl", "space_group": "P-62m", "share_of_atoms": 0.257, "formation_energy_eV_per_atom": -0.918, "structure_is_by_analogy": true}], "energy_above_that_mixture_meV_per_atom": 69}, "notes_on_the_results": {"notes": ["No lower state came from starting with parallel or opposed spins."]}, "run_times": {"relaxation_and_ground_state": ["The learned potential PET-MAD, first guess at the structure, which DFT may not use (14 atoms): 16 s on 4 vCPUs (AMD EPYC).", "r²SCAN single point, 2 runs (14 atoms): 23 s (180 k-points, light settings) and 24 s (40 k-points, spin-polarised) on 4 vCPUs (Intel Xeon).", "r²SCAN single point, 9 runs: from 13 s (14 atoms, 384 k-points) to 28 s (28 atoms, 90 k-points, spin-polarised, light settings) on 16 vCPUs (Intel Xeon), summing to 2.7 min.", "r²SCAN relaxation, 2 runs (14 atoms): 19 s (225 k-points, 5 steps) and 20 s (384 k-points, 4 steps) on 16 vCPUs.", "r²SCAN single point with band energies (14 atoms, 192 k-points, bands at 188 k-points): 24 s on 16 vCPUs (Intel Xeon).", "Together these used 64 vCPU-minutes."]}}